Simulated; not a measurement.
{"formula": "La2YScO6", "space_group": "P2_1/c", "property": "elastic stiffness", "method": {"name": "r²SCAN, from the stresses under strains of about 1% with the atoms relaxed, at 0 K", "program": "dft", "known_error": "In our tests of r²SCAN on semiconductors and insulators without moments, the bulk modulus was typically 6% from the measured one (167 crystals), and the shear modulus 4%, mostly too high (57)."}, "notes": ["The constants are the independent ones, in Voigt's notation, with x along a and y in the plane of a and b.", "The first three moduli are a polycrystal's, as Hill's means of Reuss's and Voigt's bounds, and they give the sound speeds and the Debye temperature. The hydrostatic bulk modulus is a single crystal's, in the limit of zero pressure. The minimum conductivity is Cahill's estimate of what vibrations alone would carry in the same solid fully disordered, at high temperature, and isn't the crystal's.", "An elastically stable crystal can still have unstable vibrations.", "The remaining notes are on the crystal's structure and ground state.", "The gap in r²SCAN is typically 20 to 30% too narrow, by our tests."], "values": {"bulk_modulus_GPa": 156, "shear_modulus_GPa": 72.8, "young_modulus_GPa": 189, "poisson_ratio": 0.3, "elastically_stable": true, "elastic_constants_GPa": {"C11": 262, "C12": 121, "C13": 107, "C22": 257, "C23": 104, "C33": 225, "C44": 83.7, "C55": 73.1, "C66": 72.9, "C15": 0.6, "C25": 9.3, "C35": -12.0, "C46": 5.4}, "density_g_per_cm3": 5.9, "hydrostatic_bulk_modulus_GPa": 155, "bulk_modulus_bounds_GPa": [155, 156], "shear_modulus_bounds_GPa": [72.1, 73.4], "universal_anisotropy_index": 0.1, "bulk_over_shear_modulus": 2.14, "young_moduli_along_x_y_z_GPa": [187, 182, 164], "linear_compressibilities_along_x_y_z_per_TPa": [1.81, 1.95, 2.69], "longitudinal_sound_speed_km_per_s": 6.55, "transverse_sound_speed_km_per_s": 3.51, "mean_sound_speed_km_per_s": 3.92, "debye_temperature_K": 481, "minimum_lattice_thermal_conductivity_W_per_m_K": 1.3}, "structure": {"cell": {"a": 5.776, "b": 5.957, "c": 10.094, "beta": 124.6}, "sites": [["La", "4e", 0.264, 0.0488, 0.7496], ["Y", "2a", 0, 0, 0], ["Sc", "2d", 0.5, 0, 0.5], ["O", "4e", 0.1428, 0.0466, 0.2583], ["O", "4e", 0.266, 0.6915, 0.06], ["O", "4e", 0.374, 0.2056, 0.0631]], "relaxed_in": "r²SCAN", "starting_structure": "a calculated one from the Alexandria database"}, "ground_state": {"method": "r²SCAN", "program": "dft", "energy_above_hull_meV_per_atom": 21, "magnetic_order": "none"}, "run_times": {"this_property": ["r²SCAN relaxation in a fixed cell for the elastic constants, 9 runs (20 atoms, 72 k-points): from 11 s (3 steps) to 29 s (5 steps) on 16 vCPUs (AMD EPYC), summing to 2.8 min."]}}